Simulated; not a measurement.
{"formula": "Nb3Ge", "space_group": "P4_2/n", "property": "plasma frequency and Fermi velocity", "method": {"name": "r²SCAN", "program": "The DFT code and BoltzTraP2 26.3.1", "known_error": "In our tests on 28 metals, its plasma frequencies missed the measured ones by 13% in the median and were mostly too high, most of all in the magnets Fe and FeSn, at 1.7 and 2.6 times the measured."}, "notes": ["BoltzTraP2 interpolated the bands from 1032 irreducible k-points. The sums over the Fermi surface are at 300 K, without spin–orbit coupling. The plasma frequency is Drude's, unscreened. All electrons are taken to have one mean free path λ, which isn't calculated. Correlations that make electrons heavier are left out."], "values": {"plasma_frequency_eV": 1.87, "rms_fermi_velocity_1e5_m_per_s": 2.05, "resistivity_times_mean_free_path_1e-16_ohm_m2": 30.9, "lowest_plasma_frequency_eV": 1.81, "highest_plasma_frequency_eV": 2.0, "resistivity_times_mean_free_path_along_best_axis_1e-16_ohm_m2": 28.0, "resistivity_times_mean_free_path_along_worst_axis_1e-16_ohm_m2": 32.6}, "measured": ["Measured on Nb3Ge (Pm-3n): plasma energy 4 eV (by far-infrared transmission, on a film).", "Measured on Nb3Ge (Pm-3n): plasma energy 4 eV (film, far-infrared transmission)."], "structure": {"origin_choice": 2, "cell": {"a": 10.312, "c": 5.264}, "sites": [["Nb", "8g", 0.037, 0.56, 0.2342], ["Nb", "8g", 0.1017, 0.2333, 0.0295], ["Nb", "8g", 0.1539, 0.666, 0.7134], ["Ge", "8g", 0.0454, 0.2223, 0.5337]], "relaxed_in": "r²SCAN", "starting_structure": "a calculated one from the Open Quantum Materials Database"}, "ground_state": {"method": "r²SCAN", "program": "dft", "energy_above_hull_meV_per_atom": 7, "magnetic_order": "none"}, "notes_on_the_results": {"notes": ["The plasma frequency is 1.81 eV in the ab plane and 2.00 along c, with a root mean square of 1.87. On their own k-mesh, these sums have 0.56 states per eV and atom at the Fermi level.", "The resistivity times λ is 32.6 × 10⁻¹⁶ Ω m² in the ab plane and 28.0 along c, with a harmonic mean of 30.9."]}, "run_times": {"this_property": ["r²SCAN single point with band energies, 10 runs (32 atoms, 80 k-points): from 13 s (bands at 30 k-points) to 4.4 min (bands at 320 k-points) on 16 vCPUs, summing to 18 min.", "BoltzTraP2, band interpolation and Boltzmann transport, 5 runs (32 atoms): from 4 s (14 bands, 30 irreducible k-points) to 9 s (15 bands, 1,032 irreducible k-points) on 4 vCPUs (AMD EPYC), summing to 25 s.", "Together these used 4.8 vCPU-hours."]}}